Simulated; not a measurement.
{"formula": "Ca2TeSe", "space_group": "P4/mmm", "property": "orbital make-up of the electronic states", "method": {"name": "r²SCAN+rVV10, with Löwdin's projections of the states", "program": "our DFT code", "known_error": "In our tests on 61 crystals, our DFT code and VASP agreed within 0.05 eV on a centre and 1 point on a share nine times in ten, but another choice of orbitals often changes a share by 10 to 60% of itself, and typically moves a centre by 0.1 eV, or by 0.3 for an early metal's d and 0.7 for a metal's p."}, "notes": ["Our DFT code projects the states on free atoms' orbitals, made orthogonal by Löwdin's method, and our own script averages over energy, so counts and shares are approximate.", "A shell's centre is the mean energy of the middle 80% of its filled states, over all its element's atoms, and its marks are the means around their 10% and 90% points. Its count includes its share of the bonds, so a formally empty shell has one too.", "Energies are from the valence-band top, and states are counted down to −17 eV. A shell may have gaps between its marks, so its centre is a mean and needn't be a level. Weight in a distant band can pull a mark far out, and the centre too.", "The shares of the highest filled and the lowest empty state are means over any states that are degenerate with them. Those within 0.3 eV can differ, since a flatter band nearby can outweigh that state.", "The rest of the states lies in shells that aren't named, such as most elements' outer s, or in no orbital, as between the atoms. Most metals' empty p shells aren't projected on, so their neighbours' counts and shares take in part of that weight.", "The empty d shell of Ca is projected on for the shares, and not for the counts.", "The d shell of Ca is wide enough to take in part of the neighbours' states, so its weight in the filled states can be too high.", "These states are calculated without spin–orbit coupling, which would split Se 4p and Te 5p.", "The remaining notes are on the crystal's structure and ground state.", "The gap in r²SCAN+rVV10 is typically 20 to 30% too narrow, by our tests.", "With spin–orbit coupling a gap in r²SCAN+rVV10 is usually too narrow, so it needn't be nearer the real one than the gap without."], "caution": "The crystal's structure or ground state is in some doubt; see the notes after the results.", "values": {"filled_shells": {"Te 5s": {"electrons_per_atom": 1.8, "centre_eV": -10.16, "lower_mark_eV": -10.4, "upper_mark_eV": -10.0}, "Te 5p": {"electrons_per_atom": 5.4, "centre_eV": -1.7, "lower_mark_eV": -2.8, "upper_mark_eV": -0.8}, "Se 4p": {"electrons_per_atom": 5.4, "centre_eV": -1.54, "lower_mark_eV": -2.7, "upper_mark_eV": -0.8}}, "shares_within_0.3_eV_of_the_valence_band_top_percent": {"Te 5p": 51, "Se 4p": 43, "Ca 3d": 5, "the rest": 1}, "shares_within_0.3_eV_of_the_conduction_band_bottom_percent": {"Ca 3d": 91, "Te 5p": 1, "Se 4p": 1, "the rest": 7}, "shares_of_the_highest_filled_state_percent": {"Te 5p": 60, "Se 4p": 39, "the rest": 1}, "shares_of_the_lowest_empty_state_percent": {"Ca 3d": 93, "the rest": 7}}, "structure": {"cell": {"a": 4.345, "c": 6.145}, "sites": [["Ca", "1a", 0, 0, 0], ["Ca", "1d", 0.5, 0.5, 0.5], ["Te", "1b", 0, 0, 0.5], ["Se", "1c", 0.5, 0.5, 0]], "relaxed_in": "r²SCAN+rVV10", "starting_structure": "a calculated one from the Alexandria database"}, "ground_state": {"method": "r²SCAN+rVV10", "program": "our DFT code", "energy_above_hull_meV_per_atom": 49, "magnetic_order": "none"}, "notes_on_the_results": {"notes": ["The remaining notes are on the crystal's structure and ground state.", "Another structure of this formula, one from Alexandria in space group R-3m, lies 28 meV per atom below the crystal."]}, "run_times": {"this_property": ["Our DFT code, r²SCAN+rVV10 single point with density of states, 2 runs (4 atoms, 144 k-points, 1,521-point k-mesh for the density of states): 14 s each on 4 vCPUs (AMD EPYC).", "Of these, the runs added for the analysis of the shells (methods run: r²SCAN+rVV10) used 56 vCPU-seconds.", "Of these, the runs added for the analysis of the band edges (methods run: r²SCAN+rVV10) used 56 vCPU-seconds.", "A calculation may also rest on runs that weren't added for it."]}}